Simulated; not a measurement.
{"formula": "ZrNbNi", "space_group": "P2_1/m", "property": "orbital make-up of the electronic states", "method": {"name": "r²SCAN, with Löwdin's projections of the states", "program": "our DFT code", "known_error": "In our tests on 61 crystals, our DFT code and VASP agreed within 0.05 eV on a centre and 1 point on a share nine times in ten, but another choice of orbitals often changes a share by 10 to 60% of itself, and typically moves a centre by 0.1 eV, or by 0.3 for an early metal's d and 0.7 for a metal's p."}, "notes": ["Our DFT code projects the states on free atoms' orbitals, made orthogonal by Löwdin's method, and our own script averages over energy, so counts and shares are approximate.", "A shell's centre is the mean energy of the middle 80% of its filled states, over all its element's atoms, and its marks are the means around their 10% and 90% points. Its count includes its share of the bonds, so a formally empty shell has one too.", "Energies are from the Fermi level, and states are counted down to −12 eV, or −17 for Zr 4d and Nb 4d. A shell may have gaps between its marks, so its centre is a mean and needn't be a level. Weight in a distant band can pull a mark far out, and the centre too.", "Densities of states are of both spins, and are converged to about 5%, except beside narrow peaks and in dips. Those at the Fermi level are averaged over about 0.1 eV, so beside a steep edge they take in its tail.", "The rest of the states lies in shells that aren't named, such as most elements' outer s, or in no orbital, as between the atoms. Most metals' empty p shells aren't projected on, so their neighbours' counts and shares take in part of that weight."], "structure": {"cell": {"a": 3.206, "b": 4.28, "c": 7.535, "beta": 93.61}, "sites": [["Zr", "2e", 0.216, 0.25, 0.1465], ["Nb", "2e", 0.752, 0.25, 0.506], ["Ni", "2e", 0.2825, 0.25, 0.7828]], "relaxed_in": "r²SCAN", "starting_structure": "a calculated one from the Alexandria database"}, "values": {"filled_shells": {"Zr 4d": {"electrons_per_atom": 3.1, "centre_eV": -2.08, "lower_mark_eV": -3.9, "upper_mark_eV": -0.4}, "Nb 4d": {"electrons_per_atom": 4.4, "centre_eV": -2.23, "lower_mark_eV": -4.0, "upper_mark_eV": -0.6}, "Ni 3d": {"electrons_per_atom": 8.8, "centre_eV": -2.47, "lower_mark_eV": -3.3, "upper_mark_eV": -1.4}}, "states_at_the_fermi_level_per_eV_per_atom": 0.6, "mean_states_per_eV_per_atom_in_ranges_from_the_fermi_level": {"−1.5 to 0 eV": 0.95, "−0.3 to 0 eV": 0.59, "0 to 0.3 eV": 0.76, "0 to 1.5 eV": 1.01}, "shares_at_the_fermi_level_percent": {"Zr 4d": 33, "Nb 4d": 29, "Ni 3d": 17, "the rest": 21}, "states_at_the_fermi_level_per_eV_per_atom_of_its_element": {"Zr 4d": 0.59, "Nb 4d": 0.52, "Ni 3d": 0.31}}, "ground_state": {"method": "r²SCAN", "program": "our DFT code", "energy_above_hull_meV_per_atom": 84, "magnetic_order": "none"}, "notes_on_the_results": {"notes": ["Within 1.5 eV of the Fermi level the density of states, per eV and atom and averaged over about 0.1 eV, is highest (1.48) at −1.45 eV. Within 1.5 eV of the Fermi level it is lowest (0.44) at the upper end of that range."]}, "run_times": {"this_property": ["Our DFT code, r²SCAN single point with density of states (6 atoms, 440 k-points, 2,835-point k-mesh for the density of states): 17 s on 16 vCPUs (AMD EPYC)."]}}